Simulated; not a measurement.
{"formula": "Ag2HgSiTe2Se2", "space_group": "C2", "property": "relaxed structure and formation energy", "method": {"name": "r²SCAN+rVV10", "program": "dft", "known_error": "On compounds with a large volume per atom in our tests, it missed measured formation enthalpies by 0.06 eV per atom and volumes by 1.7% on average. Its competing phases and elements may have used any of our builds. Put on one zero, their energies agreed within 0.13 meV per atom in nine of ten, but about one magnetic run in fifty ended in another state."}, "notes": ["A learned potential took the relaxation's first steps, and DFT finished it. No distortion of lower symmetry was looked for, except any that an order of spins or orbitals brings, so the crystal may be unstable against one.", "The values with spin–orbit coupling rest on a further run, with no atom moved. All the others leave it out.", "The hull is built from a list of measured and predicted phases of these elements, in the same method. Most of those were relaxed by a learned potential and then loosely by DFT, which in a few left the potential's cell as it was.", "In our tests the cohesive energies of 22 transition metals missed by 0.4 eV per atom on average, and a compound carries its elements' errors in proportion.", "Our list of phases has no other structure of this formula, so none was compared.", "r²SCAN+rVV10 puts Cu's and Ag's filled d levels too high, so such a compound's gap is typically 0.6 to 1.1 eV too narrow, and can close.", "With spin–orbit coupling a gap in r²SCAN+rVV10 is usually too narrow, so it needn't be nearer the real one than the gap without."], "caution": "Some of these results are doubtful; see the notes after them.", "values": {"formation_energy_eV_per_atom": -0.193, "energy_above_hull_meV_per_atom": 67, "cohesive_energy_eV_per_atom": 2.98, "band_gap_eV": 0.58, "gap_is_direct": true, "least_direct_gap_eV": 0.58, "density_g_per_cm3": 6.44, "volume_Å3_per_atom": 27.62, "magnetic_order": "none", "formation_energy_with_spin_orbit_eV_per_atom": -0.191, "band_gap_with_spin_orbit_eV": 0.46, "least_direct_gap_with_spin_orbit_eV": 0.46, "dimensions_of_bonding": 3, "is_polar": true, "nearest_neighbours_Å": {"Si–Se": 2.28, "Si–Te": 2.55, "Ag–Se": 2.59, "Hg–Te": 2.78}, "neighbours": {"Ag": "2 Se at 2.59 and 2.65 Å and 2 Te at 2.76 and 2.84 Å [AgSe₂Te₂, with angles of 96 to 124°]", "Hg": "2 Te at 2.78 Å and 2 Se at 2.84 Å [HgTe₂Se₂ tetrahedron, angles 90 to 122°]", "Si": "2 Se at 2.28 Å (119° apart) and 2 Te at 2.55 Å [SiSe₂Te₂ tetrahedron, angles 105 to 119°]", "Te": "1 Si at 2.55 Å, 2 Ag at 2.76 and 2.84 Å and 1 Hg at 2.78 Å", "Se": "1 Si at 2.28 Å, 2 Ag at 2.59 and 2.65 Å and 1 Hg at 2.84 Å"}, "shortest_distances_of_other_pairs_Å": {"Ag–Hg": 3.82, "Ag–Ag": 3.9, "Ag–Si": 3.98}, "lowest_mixture_of_other_formulas": [{"formula": "Ag2Te", "space_group": "P2_1/c", "share_of_atoms": 0.375, "formation_energy_eV_per_atom": -0.081, "structure_is_from": "the Materials Project"}, {"formula": "SiSe2", "space_group": "P2_1/c", "share_of_atoms": 0.375, "formation_energy_eV_per_atom": -0.504, "structure_is_by_analogy": true}, {"formula": "HgTe", "space_group": "F-43m", "share_of_atoms": 0.25, "formation_energy_eV_per_atom": -0.161, "structure_is_from": "the Materials Project"}], "energy_above_that_mixture_meV_per_atom": 67}, "structure": {"cell": {"a": 13.377, "b": 6.056, "c": 6.024, "beta": 115.11}, "sites": [["Ag", "4c", 0.2454, 0, 0.292], ["Hg", "2a", 0, 0.609, 0], ["Si", "2b", 0, 0.0854, 0.5], ["Te", "4c", 0.1346, 0.8299, 0.8264], ["Se", "4c", 0.1062, 0.2772, 0.3553]], "relaxed_in": "r²SCAN+rVV10", "before_relaxation": {"source": "a calculated one from the Open Quantum Materials Database", "space_group": "C2", "cell": {"a": 13.664, "b": 6.158, "c": 6.137, "beta": 115.89}, "sites": [["Ag", "4c", 0.249, 0, 0.2889], ["Hg", "2a", 0, 0.5451, 0], ["Si", "2b", 0, 0.0438, 0.5], ["Te", "4c", 0.1311, 0.7991, 0.8415], ["Se", "4c", 0.1099, 0.2443, 0.3757]]}}, "notes_on_the_results": {"notes": ["With a gap as narrow as this crystal's, r²SCAN+rVV10 can put the wrong valley lowest, as it does in Ge.", "Through its 2 Te and 2 Se, Ag shares corners with 4 Ag (Ag–Se/Te–Ag 96 to 114°), 4 Hg and 4 Si. Through its 2 Te and 2 Se, Hg shares corners with 8 Ag and 4 Si. Through its 2 Te and 2 Se, Si shares corners with 8 Ag and 4 Hg.", "The formation energy is relative to fcc Ag, solid Hg, diamond Si, trigonal Te and trigonal Se.", "The SiSe₂ in the mixture lies 15 meV per atom below a measured form, which is in space group Ibam (COD 2107125).", "No moments survive from a start with parallel spins.", "The band gap is direct, at Γ.", "Spin–orbit coupling changes the gap by at most a third, and on average narrows the direct gaps by under a third of the least one, so the bands are taken not to be inverted by it."]}, "run_times": {"relaxation_and_ground_state": ["The learned potential PET-MAD, first guess at the structure, which DFT may not use (8 atoms): 11 s on 4 vCPUs (Intel Xeon).", "r²SCAN+rVV10 single point, 4 runs (8 atoms): from 10 s (48 k-points) to 38 s (192 k-points) on 4 vCPUs, summing to 83 s.", "r²SCAN+rVV10 relaxation (8 atoms, 75 k-points, 8 steps): 15 s on 16 vCPUs (AMD EPYC).", "r²SCAN+rVV10 single point with band energies (8 atoms, 120 k-points, bands at 179 k-points): 13 s on 16 vCPUs (AMD EPYC).", "r²SCAN+rVV10 single point with band energies, 3 runs (8 atoms, 120 k-points): from 10 s (bands at 6 k-points) to 25 s (bands at 22 k-points) on 4 vCPUs (AMD EPYC), summing to 49 s.", "r²SCAN+rVV10+SOC single point with band energies, 2 runs (8 atoms, 48 k-points): 10 s (bands at 10 k-points) and 18 s (with a search for the band edges over many further k-points) on 16 vCPUs (AMD EPYC).", "Together these used 24 vCPU-minutes."]}}